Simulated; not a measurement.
{"material": "amorphous SiO₂/largely crystalline HfO₂ with an oxide layer of 50% Gd and 50% P", "family": "dipole layers between amorphous silica and largely crystalline hafnia", "design": {"dopant": "P", "codopant": "Gd", "share": 50}, "added_cations_1e14_per_cm2": {"Gd": 3.63, "P": 3.63}, "method": "Learned potentials made this structure. NEP89 quenched the two films, and PET-MAD relaxed them, and then, with every mass set to 25 u, melted the middle of the stack at 5000 K, held it at 3200 K for 4.5 ps, cooled it to 1400 K in 9 ps and then to 100 K, and relaxed it. r²SCAN in VASP at 420 eV (PAW, Γ point, dipole correction) then relaxed it for up to 12 steps, towards 0.12 eV/Å. Atoms tagged 0 stayed where the potentials put them, and those tagged 2 moved as one body. A threshold shift is the vacuum step of a blank, which is the same stack with a layer of HfO₂, less this stack's. The learned potential is poor for open 4f shells, so it melted Y in place of Gd, and only the DFT relaxation tells the two apart. There Gd is trivalent, with its 4f electrons held in the core, so their levels are left out of the gap. In trials with P alone, no chain of bonds joined the silica to the hafnia in 3 of 16 cells. The shift of such a cell is that of two separate faces with the oxide between them, and not of a bonded gate stack. Our DFT code has no PAW file of Eu, Gd or Yb with 4f in the core, so VASP calculated these cells. The undoped ones are our DFT code's.", "check_against_measurements": "This method missed its check: for six elements, differences between mean shifts were 0.32 V off, where 0.25 was allowed and predicting no change gives 0.44. That supports a large change's direction, and not its size. The other quantities are unchecked. Measured with Gd alone, in other stacks: about −0.35 V from a cap of unknown dose, though +0.11 V without the gate's silicon overlayer (Caraveo-Frescas et al., Applied Physics Letters, 2012). No measured shift was compared for P.", "limits": "There is no silicon channel, gate metal or fixed charge, and the layer was put at the interface by hand. The potentials have no explicit long-range electrostatics. PET-MAD's energies favour large dipoles more than r²SCAN's do, so it probably exaggerates differences between layers. The slab's free faces can set its gap. The melt's height is fixed by an assumed volume for each oxide, which the added thickness mostly repeats.", "note": "This is one small glass. Its step scatters from glass to glass by 0.6 to 1.2 V, depending on the layer, so only the mean of many is a prediction. A state's shares are of its weight inside VASP's PAW spheres, and another division would give other shares.", "zero_of_the_shifts": "The blank only adds HfO₂ to HfO₂, which should shift nothing, yet its vacuum step lies 0.26 ± 0.05 V from that of the stack with no layer, for an unknown cause. So the zero of these shifts is unsure by about that much, and those from the blank were mostly more negative than the measured ones.", "threshold_shift_of_all_cells_V": {"mean": -0.364, "standard_error": 0.089, "cells": 127, "mean_from_the_stack_with_no_layer": -0.092}, "r2SCAN": {"vacuum_step_hafnia_less_silica_eV": -0.45, "slab_gap_eV": 4.137, "highest_filled_state_shares": {"Si": 0.0, "O": 0.93, "Hf": 0.07, "P": 0.0, "Gd": 0.0}, "lowest_empty_state_shares": {"Si": 0.0, "O": 0.18, "Hf": 0.78, "P": 0.0, "Gd": 0.04}, "threshold_shift_V": -1.692, "largest_force_left_eV_per_angstrom": 0.086, "dopants": {"Gd": {"effective_coordination_number": 5.01, "oxygen_bond_angstrom": 2.26, "share_of_its_oxygens_on_Si": 0.24, "share_of_its_oxygens_on_Hf": 0.48}, "P": {"effective_coordination_number": 3.92, "oxygen_bond_angstrom": 1.536, "share_of_its_oxygens_on_Si": 0.12, "share_of_its_oxygens_on_Hf": 0.44}}, "Si_O_Si_bridges": 45, "oxygens_on_one_Si": 6, "O_O_bonds": 0}, "structure_from_the_learned_potentials": {"cell_angstrom": [10.5, 10.5, 30.0], "elements": "Si Si O O O Si O Si Si O O Si O O Si O O O O O O Si O O Si Si Si Si O O O Si O O O O Si O Si O O O O O Si O O O Si O O Si O Si O O Si O O O Si O Si O O O O O Si O Si O Hf O Hf O O O O O O O O O Hf Hf Hf Hf O O O O O O O Hf Hf Hf O O O O O Hf Hf O O O O Hf O Hf O O O Hf O Hf Hf O Hf O O Hf O O O O Hf Hf Hf O Hf O O O O O Hf O Hf O O O O O O P Gd O O O O O P P Gd O O O Gd O Gd P O O O O", "tags": "110100111011100001001011010000100110001000000011011111000101111100111011111111111121212121222112112221222221222212122122121212212121112121111222111111111111111111111111", "positions_angstrom": [[1.455, 5.434, 11.586], [5.755, 7.532, 9.601], [6.332, 1.3, 5.284], [4.443, 3.438, 12.775], [5.314, 8.679, 8.491], [4.929, 1.329, 6.138], [5.588, 1.148, 12.267], [7.93, 3.606, 10.603], [1.462, 1.843, 14.841], [9.841, 3.925, 7.011], [10.47, 4.796, 17.354], [1.47, 0.315, 12.206], [9.078, 2.476, 10.843], [1.359, 10.039, 5.53], [8.41, 9.022, 7.478], [3.289, 8.158, 5.711], [5.456, 6.79, 6.507], [9.733, 7.452, 10.158], [3.045, 9.826, 7.723], [9.927, 9.384, 7.049], [4.52, 6.619, 10.113], [8.284, 3.799, 7.472], [3.056, 0.496, 12.172], [1.114, 0.55, 13.816], [10.483, 0.13, 6.176], [10.42, 8.085, 11.53], [7.74, 1.018, 6.058], [6.879, 6.454, 7.202], [4.402, 2.863, 6.218], [0.426, 1.409, 7.046], [0.591, 4.082, 11.426], [3.821, 6.833, 6.49], [3.861, 0.31, 5.447], [6.977, 3.22, 13.47], [7.679, 5.766, 14.085], [8.003, 7.577, 6.873], [0.567, 2.962, 7.437], [3.082, 6.84, 7.968], [0.163, 2.742, 10.611], [7.867, 2.301, 7.045], [8.279, 9.181, 9.07], [9.19, 0.723, 5.304], [6.716, 6.516, 8.821], [3.444, 5.372, 5.863], [4.472, 10.071, 8.497], [1.948, 3.514, 6.863], [9.395, 3.759, 13.949], [4.446, 10.412, 10.104], [2.856, 9.693, 6.093], [8.216, 4.803, 11.665], [6.409, 3.132, 10.911], [3.436, 5.827, 9.172], [6.762, 8.029, 10.776], [8.153, 4.494, 13.278], [8.104, 3.951, 9.064], [0.556, 2.949, 9.055], [3.469, 4.04, 6.813], [3.074, 8.394, 13.995], [7.447, 10.14, 6.84], [1.024, 9.277, 11.859], [5.846, 2.738, 12.388], [2.096, 3.022, 13.966], [3.248, 4.106, 13.619], [9.387, 8.57, 14.492], [3.98, 4.497, 8.318], [5.157, 0.792, 7.671], [2.157, 5.63, 10.132], [0.851, 1.413, 11.23], [4.532, 0.06, 11.723], [7.414, 4.981, 6.777], [8.33, 8.345, 10.438], [0.644, 6.76, 12.155], [0.302, 5.928, 20.666], [0.802, 7.089, 16.404], [9.257, 3.586, 18.9], [8.038, 3.657, 17.254], [9.822, 7.746, 21.022], [3.336, 6.568, 16.671], [9.408, 2.588, 21.06], [5.554, 1.995, 16.61], [9.127, 5.189, 20.032], [5.754, 0.28, 20.836], [2.402, 9.478, 24.708], [5.704, 7.89, 21.002], [2.399, 2.793, 23.182], [2.915, 3.866, 19.417], [5.899, 8.042, 23.188], [0.672, 9.162, 20.592], [4.15, 6.639, 22.702], [7.449, 2.515, 19.49], [9.401, 9.474, 24.712], [7.649, 9.161, 22.895], [2.399, 1.417, 24.654], [2.277, 7.916, 21.062], [4.65, 5.143, 19.541], [4.152, 0.128, 24.279], [3.834, 1.023, 20.429], [7.943, 0.936, 20.558], [2.4, 6.668, 24.657], [0.65, 9.161, 22.892], [0.653, 6.64, 22.701], [7.639, 9.89, 19.294], [0.65, 3.911, 22.889], [5.9, 2.794, 23.182], [7.651, 0.127, 24.28], [2.397, 4.226, 24.709], [7.648, 6.641, 22.701], [4.514, 10.472, 18.533], [4.149, 1.39, 22.698], [7.65, 5.377, 24.281], [0.652, 1.389, 22.696], [9.4, 2.793, 23.182], [9.835, 0.124, 20.769], [5.901, 4.222, 24.711], [4.568, 2.635, 19.609], [4.149, 5.377, 24.283], [7.651, 1.389, 22.698], [0.964, 0.691, 17.469], [0.651, 5.377, 24.28], [9.4, 6.664, 24.655], [0.712, 1.78, 20.492], [4.15, 3.912, 22.894], [2.356, 5.439, 20.58], [9.4, 8.043, 23.186], [2.078, 0.134, 20.9], [4.153, 9.164, 22.891], [9.4, 1.413, 24.651], [0.778, 3.764, 19.648], [2.401, 8.044, 23.185], [5.855, 9.262, 19.556], [0.651, 0.128, 24.278], [4.014, 7.939, 18.94], [4.03, 6.692, 20.568], [0.215, 2.022, 15.84], [5.899, 9.471, 24.716], [2.444, 9.446, 16.55], [9.401, 4.224, 24.709], [2.534, 2.651, 21.122], [4.298, 0.571, 16.599], [10.108, 1.624, 18.584], [2.332, 7.98, 17.848], [5.901, 1.412, 24.649], [7.651, 3.912, 22.892], [5.897, 6.663, 24.657], [2.242, 1.641, 18.774], [3.501, 4.147, 17.355], [2.581, 5.25, 12.724], [10.35, 6.297, 17.383], [7.194, 6.912, 15.727], [2.545, 1.403, 15.985], [10.159, 9.903, 16.34], [8.424, 0.452, 14.863], [8.934, 6.784, 17.25], [4.764, 10.041, 14.942], [8.839, 9.629, 15.486], [4.544, 8.779, 14.047], [5.979, 3.521, 18.131], [5.47, 7.696, 14.51], [7.671, 9.033, 16.254], [1.07, 9.443, 18.652], [1.09, 8.676, 14.866], [3.827, 4.794, 14.968], [8.522, 2.532, 15.45], [4.05, 5.261, 16.442], [0.66, 6.769, 18.73], [5.572, 5.395, 16.639], [4.917, 9.198, 12.549], [8.997, 8.891, 11.838]]}, "structure_after_r2SCAN": {"cell_angstrom": [10.5, 10.5, 30.0], "elements": "Si Si O O O Si O Si Si O O Si O O Si O O O O O O Si O O Si Si Si Si O O O Si O O O O Si O Si O O O O O Si O O O Si O O Si O Si O O Si O O O Si O Si O O O O O Si O Si O Hf O Hf O O O O O O O O O Hf Hf Hf Hf O O O O O O O Hf Hf Hf O O O O O Hf Hf O O O O Hf O Hf O O O Hf O Hf Hf O Hf O O Hf O O O O Hf Hf Hf O Hf O O O O O Hf O Hf O O O O O O P Gd O O O O O P P Gd O O O Gd O Gd P O O O O", "tags": "110100111011100001001011010000100110001000000011011111000101111100111011111111111121212121222112112221222221222212122122121212212121112121111222111111111111111111111111", "positions_angstrom": [[1.42, 5.346, 11.573], [5.746, 7.525, 9.603], [6.332, 1.3, 5.284], [4.351, 3.259, 12.621], [5.314, 8.679, 8.491], [4.929, 1.329, 6.138], [5.583, 0.988, 12.259], [7.894, 3.482, 10.565], [1.388, 1.581, 14.751], [9.841, 3.925, 7.011], [10.397, 4.459, 17.239], [1.448, 0.19, 12.11], [9.052, 2.354, 10.776], [1.359, 10.039, 5.53], [8.41, 9.022, 7.478], [3.289, 8.158, 5.711], [5.456, 6.79, 6.507], [9.668, 7.35, 10.103], [3.045, 9.826, 7.723], [9.927, 9.384, 7.049], [4.511, 6.61, 10.109], [8.284, 3.799, 7.472], [3.033, 0.379, 12.178], [1.008, 0.325, 13.696], [10.483, 0.13, 6.176], [10.43, 8.005, 11.422], [7.74, 1.018, 6.058], [6.879, 6.454, 7.202], [4.402, 2.863, 6.218], [0.426, 1.409, 7.046], [0.519, 4.028, 11.39], [3.821, 6.833, 6.49], [3.861, 0.31, 5.447], [6.894, 3.085, 13.401], [7.703, 5.561, 14.076], [8.003, 7.577, 6.873], [0.567, 2.962, 7.437], [3.082, 6.84, 7.968], [0.135, 2.669, 10.591], [7.867, 2.301, 7.045], [8.279, 9.181, 9.07], [9.19, 0.723, 5.304], [6.716, 6.516, 8.821], [3.444, 5.372, 5.863], [4.472, 10.071, 8.497], [1.948, 3.514, 6.863], [9.356, 3.49, 13.83], [4.409, 10.387, 10.092], [2.856, 9.693, 6.093], [8.157, 4.664, 11.638], [6.38, 2.964, 10.834], [3.425, 5.818, 9.177], [6.757, 8.02, 10.775], [8.124, 4.303, 13.236], [8.104, 3.951, 9.064], [0.556, 2.949, 9.055], [3.469, 4.04, 6.813], [3.007, 8.145, 13.839], [7.447, 10.14, 6.84], [1.063, 9.179, 11.604], [5.79, 2.587, 12.309], [2.033, 2.77, 13.879], [3.174, 3.867, 13.539], [9.247, 8.244, 14.413], [3.98, 4.497, 8.318], [5.157, 0.792, 7.671], [2.153, 5.587, 10.136], [0.867, 1.35, 11.174], [4.5, -0.068, 11.718], [7.414, 4.981, 6.777], [8.317, 8.315, 10.421], [0.628, 6.699, 12.119], [0.261, 5.524, 20.548], [0.7, 6.755, 16.31], [9.211, 3.193, 18.808], [7.986, 3.328, 17.185], [9.773, 7.331, 20.897], [3.212, 6.253, 16.525], [9.352, 2.175, 20.931], [5.43, 1.683, 16.512], [9.081, 4.788, 19.935], [5.686, -0.115, 20.72], [2.335, 9.047, 24.563], [5.615, 7.486, 20.874], [2.333, 2.363, 23.037], [2.842, 3.472, 19.312], [5.832, 7.612, 23.043], [0.592, 8.76, 20.466], [4.083, 6.209, 22.557], [7.407, 2.11, 19.386], [9.335, 9.043, 24.568], [7.583, 8.731, 22.75], [2.332, 0.987, 24.51], [2.194, 7.502, 20.918], [4.588, 4.75, 19.449], [4.085, -0.302, 24.134], [3.762, 0.624, 20.315], [7.879, 0.52, 20.431], [2.334, 6.238, 24.512], [0.584, 8.73, 22.747], [0.586, 6.21, 22.556], [7.543, 9.489, 19.175], [0.583, 3.481, 22.744], [5.833, 2.364, 23.037], [7.584, -0.304, 24.136], [2.331, 3.796, 24.564], [7.582, 6.211, 22.556], [4.439, 10.087, 18.425], [4.082, 0.96, 22.553], [7.584, 4.947, 24.136], [0.586, 0.959, 22.552], [9.334, 2.363, 23.037], [9.76, -0.288, 20.639], [5.835, 3.792, 24.566], [4.479, 2.239, 19.506], [4.083, 4.947, 24.138], [7.585, 0.959, 22.553], [0.89, 0.329, 17.349], [0.584, 4.946, 24.135], [9.334, 6.234, 24.51], [0.641, 1.364, 20.372], [4.084, 3.481, 22.749], [2.298, 5.034, 20.464], [9.334, 7.613, 23.041], [2.001, -0.271, 20.74], [4.087, 8.733, 22.746], [9.334, 0.983, 24.506], [0.728, 3.357, 19.514], [2.335, 7.614, 23.04], [5.765, 8.879, 19.45], [0.584, -0.302, 24.133], [3.936, 7.551, 18.808], [3.954, 6.304, 20.441], [0.141, 1.738, 15.753], [5.833, 9.041, 24.571], [2.348, 9.111, 16.443], [9.334, 3.794, 24.564], [2.455, 2.236, 20.988], [4.195, 0.258, 16.532], [10.039, 1.231, 18.476], [2.248, 7.649, 17.742], [5.835, 0.981, 24.504], [7.584, 3.481, 22.747], [5.831, 6.232, 24.512], [2.191, 1.236, 18.626], [3.383, 3.854, 17.267], [2.502, 5.08, 12.732], [10.275, 5.953, 17.301], [7.096, 6.657, 15.716], [2.469, 1.071, 15.857], [10.079, 9.603, 16.2], [8.35, 0.146, 14.725], [8.866, 6.46, 17.213], [4.67, 9.752, 14.875], [8.742, 9.339, 15.38], [4.471, 8.526, 13.94], [5.918, 3.192, 18.074], [5.394, 7.43, 14.371], [7.586, 8.791, 16.198], [0.974, 9.083, 18.53], [0.994, 8.314, 14.75], [3.813, 4.461, 14.897], [8.448, 2.245, 15.342], [3.957, 4.956, 16.365], [0.616, 6.399, 18.632], [5.465, 5.122, 16.604], [4.853, 9.024, 12.467], [9.049, 8.859, 11.784]]}, "run_times": ["melt and quench of 2 cells with the learned potential PET-MAD, 64 runs (168 atoms): 2,026 to 5,715 s each on 4 vCPUs (AMD EPYC, Intel Xeon).", "r²SCAN relaxation in VASP, 127 runs (168 atoms): 1,042 to 12,945 s each on 16 vCPUs (AMD EPYC, Intel Xeon).", "HSE06 single point in VASP, 4 runs (168 atoms): 2,112 to 3,821 s each on 16 vCPUs (AMD EPYC)."]}